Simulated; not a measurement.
{"material": "amorphous SiO₂/largely crystalline HfO₂ with an oxide layer of 50% Ge and 50% Tl", "family": "dipole layers between amorphous silica and largely crystalline hafnia", "design": {"dopant": "Tl", "codopant": "Ge", "share": 50}, "added_cations_1e14_per_cm2": {"Ge": 3.63, "Tl": 3.63}, "method": "Learned potentials made this structure. NEP89 quenched the two films, and PET-MAD relaxed them, and then, with every mass set to 25 u, melted the middle of the stack at 5000 K, held it at 3200 K for 4.5 ps, cooled it to 1400 K in 9 ps and then to 100 K, and relaxed it. r²SCAN at 500 eV (PAW, Γ point, dipole correction) then relaxed it for up to 12 steps, towards 0.12 eV/Å. Atoms tagged 0 stayed where the potentials put them, and those tagged 2 moved as one body. The undoped stacks' and crystalline oxides' values were calculated beforehand in the DFT code, with the same PAW files. A threshold shift is the vacuum step of a blank, which is the same stack with a layer of HfO₂, less this stack's.", "check_against_measurements": "This method missed its check: for six elements, differences between mean shifts were 0.32 V off, where 0.25 was allowed and predicting no change gives 0.44. That supports a large change's direction, and not its size. The other quantities are unchecked. No measured shift was compared for Ge. No measured shift was compared for Tl.", "limits": "There is no silicon channel, gate metal or fixed charge, and the layer was put at the interface by hand. The potentials have no explicit long-range electrostatics. PET-MAD's energies favour large dipoles more than r²SCAN's do, so it probably exaggerates differences between layers. The slab's free faces can set its gap. The melt's height is fixed by an assumed volume for each oxide, which the added thickness mostly repeats.", "note": "This is one small glass. Its step scatters from glass to glass by 0.6 to 1.2 V, depending on the layer, so only the mean of many is a prediction. A state's shares are as the DFT code divides it among the atoms, and another division would give other shares.", "zero_of_the_shifts": "The blank only adds HfO₂ to HfO₂, which should shift nothing, yet its vacuum step lies 0.26 ± 0.05 V from that of the stack with no layer, for an unknown cause. So the zero of these shifts is unsure by about that much, and those from the blank were mostly more negative than the measured ones.", "threshold_shift_of_all_cells_V": {"mean": -0.809, "standard_error": 0.084, "cells": 128, "mean_from_the_stack_with_no_layer": -0.544}, "r2SCAN": {"vacuum_step_hafnia_less_silica_eV": -0.452, "slab_gap_eV": 3.475, "highest_filled_state_shares": {"O": 0.59, "Si": 0.01, "Hf": 0.0, "Tl": 0.39, "Ge": 0.02}, "lowest_empty_state_shares": {"O": 0.34, "Si": 0.01, "Hf": 0.03, "Tl": 0.6, "Ge": 0.01}, "threshold_shift_V": -0.719, "largest_force_left_eV_per_angstrom": 0.852, "dopants": {"Ge": {"effective_coordination_number": 3.96, "oxygen_bond_angstrom": 1.76, "share_of_its_oxygens_on_Si": 0.21, "share_of_its_oxygens_on_Hf": 0.57}, "Tl": {"effective_coordination_number": 2.94, "oxygen_bond_angstrom": 2.609, "share_of_its_oxygens_on_Si": 0.36, "share_of_its_oxygens_on_Hf": 0.45}}, "Si_O_Si_bridges": 46, "oxygens_on_one_Si": 4, "O_O_bonds": 0}, "structure_from_the_learned_potentials": {"cell_angstrom": [10.5, 10.5, 29.0], "elements": "O O O O O Si Si O O O O O O O Si O O Si O O O Si Si Si Si O O Si O O O Si O Si O O O O O O O Si O O O Si O Si O O Si Si O O Si O Si O O Si Si O O O Si O Si O O Si O Si Hf Hf Hf Hf Hf O O O O Hf O O Hf O Hf Hf Hf O O O O Hf O Hf O O O O O O O O O O O O O O O Hf Hf O Hf O Hf O O O Hf O Hf O O O O Hf O Hf O Hf Hf Hf O O O O O O O O O Hf O Tl O O O Ge O Tl O Tl O Ge O O Ge Ge Tl O", "tags": "111011110011111000011110100010110000011011011000010000010010110001100001212121212122212122111222111222212211211212212212111122111111212212212211111111111111111111", "positions_angstrom": [[5.002, 7.944, 11.389], [2.508, 8.304, 10.736], [2.072, 2.059, 11.482], [6.349, 4.383, 5.733], [7.017, 8.985, 9.24], [3.603, 8.621, 11.919], [1.808, 3.684, 11.473], [5.875, 5.402, 11.556], [3.03, 7.819, 6.085], [0.044, 4.913, 8.464], [10.324, 0.24, 10.001], [5.304, 3.286, 12.744], [8.256, 10.051, 11.343], [7.934, 3.816, 12.036], [3.134, 0.999, 10.857], [4.617, 9.996, 6.254], [5.6, 1.878, 5.739], [1.66, 4.864, 8.52], [2.139, 3.711, 7.488], [2.121, 4.43, 10.036], [7.534, 7.487, 11.36], [6.349, 3.851, 11.594], [2.475, 9.141, 9.327], [7.954, 4.515, 5.997], [6.092, 6.836, 10.913], [3.749, 8.804, 8.434], [10.024, 2.492, 7.419], [2.183, 3.877, 5.867], [6.324, 3.131, 10.115], [4.959, 3.397, 7.813], [0.128, 9.862, 12.592], [9.318, 3.182, 11.438], [3.728, 3.622, 5.437], [8.817, 10.15, 6.134], [9.662, 0.844, 5.402], [1.021, 2.878, 5.271], [1.15, 9.013, 8.432], [4.524, 5.443, 14.182], [6.212, 6.568, 9.313], [2.187, 6.271, 7.925], [0.219, 3.952, 11.815], [4.064, 3.985, 13.637], [5.723, 0.973, 8.212], [9.49, 8.333, 9.785], [2.48, 0.211, 9.643], [6.803, 7.678, 8.284], [1.872, 5.429, 5.458], [10.202, 9.527, 8.916], [5.679, 7.827, 7.115], [3.695, 10.306, 11.888], [5.149, 3.364, 6.185], [10.038, 2.383, 5.791], [9.385, 9.998, 7.635], [8.171, 4.303, 7.613], [5.798, 0.552, 6.63], [4.239, 1.924, 10.148], [9.48, 3.697, 8.361], [8.848, 3.365, 5.251], [9.452, 1.704, 12.062], [4.233, 8.568, 6.92], [8.065, 8.729, 10.457], [9.177, 3.138, 9.83], [7.244, 10.468, 6.25], [8.555, 5.945, 5.481], [9.135, 7.288, 6.2], [2.78, 4.253, 12.635], [5.334, 2.357, 9.037], [8.223, 7.359, 7.559], [0.26, 7.228, 6.378], [1.817, 6.752, 6.413], [8.934, 8.699, 5.399], [9.786, 0.202, 11.552], [0.976, 1.406, 23.313], [5.275, 4.932, 19.607], [3.57, 3.157, 22.228], [0.046, 8.382, 19.584], [8.818, 6.657, 22.204], [3.831, 3.09, 20.083], [2.454, 4.905, 21.932], [9.133, 8.428, 18.191], [7.699, 4.908, 21.92], [2.55, 3.316, 18.49], [4.941, 3.161, 23.701], [7.383, 10.151, 23.738], [6.235, 1.405, 23.324], [9.127, 10.114, 20.149], [3.571, 6.658, 22.225], [7.885, 3.209, 18.354], [8.816, 10.156, 22.204], [2.127, 3.154, 23.749], [6.692, 4.903, 18.103], [1.172, 6.656, 19.687], [6.627, 8.411, 18.144], [6.235, 4.906, 23.321], [10.185, 3.156, 23.68], [0.98, 4.904, 23.314], [1.357, 8.432, 17.883], [7.63, 10.05, 16.279], [9.176, 4.873, 18.023], [4.98, 1.413, 21.742], [4.981, 8.407, 21.741], [7.384, 6.657, 23.735], [2.126, 6.657, 23.741], [3.777, 10.382, 19.845], [7.7, 8.406, 21.917], [10.227, 1.41, 21.723], [6.378, 3.094, 19.784], [9.097, 3.208, 20.036], [10.228, 8.41, 21.725], [6.343, 10.197, 19.95], [4.133, 2.126, 17.656], [6.237, 8.404, 23.319], [7.802, 6.666, 18.357], [7.383, 3.158, 23.737], [0.979, 8.408, 23.312], [3.84, 6.698, 20.035], [3.568, 10.16, 22.224], [4.939, 10.16, 23.696], [5.528, 1.146, 15.278], [2.125, 10.157, 23.745], [2.497, 10.066, 18.162], [9.11, 6.603, 20.036], [5.198, 1.428, 19.602], [6.562, 1.23, 17.988], [10.186, 6.658, 23.679], [4.94, 6.658, 23.701], [1.116, 3.246, 19.924], [5.219, 8.393, 19.622], [1.362, 4.882, 17.888], [2.68, 6.712, 18.164], [7.868, 2.684, 16.23], [10.5, 4.958, 19.588], [8.817, 3.157, 22.205], [0.052, 1.423, 19.61], [2.452, 1.409, 21.93], [10.228, 4.905, 21.727], [7.899, 6.899, 16.283], [2.455, 8.41, 21.931], [4.978, 4.911, 21.742], [1.102, 10.142, 19.73], [10.184, 10.162, 23.678], [7.699, 1.406, 21.926], [9.099, 1.321, 18.235], [7.875, 10.044, 18.572], [5.549, 8.083, 14.999], [6.346, 10.358, 13.078], [6.361, 6.661, 19.874], [3.869, 8.455, 18.143], [8.196, 8.723, 14.068], [4.088, 7.079, 14.766], [2.955, 0.207, 16.173], [10.413, 10.259, 15.103], [3.572, 2.952, 14.835], [10.222, 5.055, 15.805], [2.997, 6.854, 16.066], [6.972, 1.222, 16.248], [3.87, 4.954, 18.174], [3.306, 7.998, 13.381], [3.952, 1.599, 15.954], [7.277, 8.276, 15.455], [10.031, 7.468, 12.997], [1.56, 1.528, 18.119]]}, "structure_after_r2SCAN": {"cell_angstrom": [10.5, 10.5, 29.0], "elements": "O O O O O Si Si O O O O O O O Si O O Si O O O Si Si Si Si O O Si O O O Si O Si O O O O O O O Si O O O Si O Si O O Si Si O O Si O Si O O Si Si O O O Si O Si O O Si O Si Hf Hf Hf Hf Hf O O O O Hf O O Hf O Hf Hf Hf O O O O Hf O Hf O O O O O O O O O O O O O O O Hf Hf O Hf O Hf O O O Hf O Hf O O O O Hf O Hf O Hf Hf Hf O O O O O O O O O Hf O Tl O O O Ge O Tl O Tl O Ge O O Ge Ge Tl O", "tags": "111011110011111000011110100010110000011011011000010000010010110001100001212121212122212122111222111222212211211212212212111122111111212212212211111111111111111111", "positions_angstrom": [[5.017, 8.015, 11.31], [2.509, 8.373, 10.696], [2.054, 2.117, 11.461], [6.349, 4.383, 5.733], [7.071, 8.959, 9.27], [3.628, 8.717, 11.831], [1.777, 3.737, 11.45], [5.828, 5.43, 11.472], [3.03, 7.819, 6.085], [0.044, 4.913, 8.464], [10.318, 0.263, 9.966], [5.255, 3.379, 12.649], [8.402, 9.92, 11.422], [7.911, 3.869, 12.004], [3.108, 1.072, 10.796], [4.617, 9.996, 6.254], [5.6, 1.878, 5.739], [1.66, 4.864, 8.52], [2.139, 3.711, 7.488], [2.119, 4.453, 10.019], [7.553, 7.418, 11.334], [6.34, 3.901, 11.53], [2.474, 9.197, 9.302], [7.954, 4.515, 5.997], [6.077, 6.875, 10.877], [3.749, 8.804, 8.434], [10.024, 2.492, 7.419], [2.183, 3.877, 5.867], [6.35, 3.132, 10.076], [4.959, 3.397, 7.813], [0.333, 10.081, 12.583], [9.286, 3.211, 11.423], [3.728, 3.622, 5.437], [8.817, 10.15, 6.134], [9.662, 0.844, 5.402], [1.021, 2.878, 5.271], [1.15, 9.013, 8.432], [4.552, 5.644, 13.986], [6.193, 6.569, 9.281], [2.187, 6.271, 7.925], [0.189, 3.972, 11.798], [4.076, 4.192, 13.496], [5.723, 0.973, 8.212], [9.542, 8.296, 9.755], [2.479, 0.281, 9.564], [6.803, 7.678, 8.284], [1.872, 5.429, 5.458], [10.202, 9.527, 8.916], [5.679, 7.827, 7.115], [3.698, 10.394, 11.8], [5.149, 3.364, 6.185], [10.038, 2.383, 5.791], [9.385, 9.998, 7.635], [8.171, 4.303, 7.613], [5.798, 0.552, 6.63], [4.201, 2.018, 10.103], [9.48, 3.697, 8.361], [8.848, 3.365, 5.251], [9.38, 1.72, 12.016], [4.233, 8.568, 6.92], [8.141, 8.656, 10.478], [9.167, 3.137, 9.816], [7.244, 10.468, 6.25], [8.555, 5.945, 5.481], [9.135, 7.288, 6.2], [2.735, 4.386, 12.568], [5.34, 2.368, 9.026], [8.223, 7.359, 7.559], [0.26, 7.228, 6.378], [1.817, 6.752, 6.413], [8.934, 8.699, 5.399], [9.854, 0.233, 11.542], [1.363, 1.946, 22.894], [5.628, 5.49, 19.184], [3.958, 3.696, 21.809], [0.358, 8.902, 19.191], [9.206, 7.196, 21.785], [4.227, 3.623, 19.684], [2.841, 5.444, 21.513], [9.4, 8.939, 17.814], [8.086, 5.446, 21.501], [2.901, 3.78, 18.151], [5.329, 3.7, 23.282], [7.771, 10.69, 23.319], [6.623, 1.944, 22.905], [9.504, 10.69, 19.699], [3.959, 7.197, 21.806], [8.223, 3.762, 17.923], [9.204, 10.695, 21.784], [2.515, 3.693, 23.33], [7.013, 5.42, 17.676], [1.507, 7.163, 19.34], [6.871, 9.046, 17.357], [6.623, 5.445, 22.902], [10.573, 3.695, 23.26], [1.367, 5.443, 22.895], [1.642, 8.952, 17.544], [8.158, 10.736, 15.847], [9.518, 5.437, 17.601], [5.368, 1.952, 21.323], [5.368, 8.946, 21.322], [7.772, 7.196, 23.316], [2.514, 7.196, 23.322], [4.183, 10.849, 19.469], [8.087, 8.945, 21.498], [10.615, 1.949, 21.304], [6.75, 3.644, 19.386], [9.466, 3.744, 19.601], [10.616, 8.95, 21.306], [6.742, 10.672, 19.405], [4.465, 2.469, 17.389], [6.625, 8.943, 22.9], [8.222, 7.116, 17.867], [7.771, 3.697, 23.318], [1.367, 8.947, 22.893], [4.236, 7.205, 19.645], [3.956, 10.699, 21.805], [5.327, 10.699, 23.277], [5.868, 1.626, 14.983], [2.512, 10.696, 23.326], [2.828, 10.538, 17.852], [9.477, 7.118, 19.62], [5.604, 1.966, 19.196], [6.958, 1.871, 17.569], [10.574, 7.197, 23.26], [5.327, 7.197, 23.282], [1.497, 3.729, 19.587], [5.542, 8.95, 19.161], [1.673, 5.315, 17.583], [2.938, 7.171, 17.843], [8.204, 3.338, 15.798], [10.834, 5.448, 19.207], [9.204, 3.696, 21.786], [0.411, 1.937, 19.214], [2.84, 1.948, 21.51], [10.616, 5.444, 21.308], [8.192, 7.421, 15.857], [2.842, 8.949, 21.512], [5.366, 5.45, 21.322], [1.467, 10.658, 19.398], [10.571, 10.701, 23.259], [8.087, 1.945, 21.507], [9.489, 1.886, 17.79], [8.295, 10.65, 18.054], [5.371, 8.07, 15.304], [6.391, 10.902, 12.705], [6.739, 7.309, 19.29], [4.138, 8.904, 17.756], [7.436, 9.131, 13.889], [4.044, 7.224, 14.629], [3.31, 0.518, 15.854], [11.083, 11.076, 14.807], [3.61, 3.234, 14.747], [10.874, 5.242, 15.407], [2.801, 7.012, 15.785], [7.412, 1.817, 15.815], [4.199, 5.441, 17.791], [3.318, 8.164, 13.29], [4.29, 1.912, 15.708], [7.04, 8.726, 15.529], [9.508, 7.86, 13.569], [1.9, 2.018, 17.729]]}, "run_times": ["melt and quench of 2 cells with the learned potential PET-MAD, 64 runs (162 atoms): 2,270 to 5,699 s each on 4 vCPUs (AMD EPYC, Intel Xeon).", "r²SCAN relaxation, 128 runs (162 atoms): 89 to 699 s each on 16 vCPUs (AMD EPYC, Intel Xeon).", "HSE06 single point, 4 runs (162 atoms): 408 to 1,136 s each on 16 vCPUs (AMD EPYC, Intel Xeon)."]}